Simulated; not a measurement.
{"material": "amorphous Zr₀.₆Si₀.₄O₂ on GaN", "family": "amorphous insulators on GaN and silicon carbide", "design": {"channel": "GaN", "host": "Zr", "guest": "Si", "share": 0.4, "nitrogen": 0}, "what": "band alignment of amorphous Zr₀.₆Si₀.₄O₂ on GaN(0001)", "method": "The line-up is the mean of 10 stacks in r²SCAN, and the insulator's edges are the median of 6 vibrating cells in dielectric-dependent PBE0. All were quenched with the learned potential PET-MAD. The channel's edges are HSE06's, with spin–orbit coupling. The code is our DFT code, but for the channel's lattice and spin–orbit shift and the permittivity, which are VASP's. The interfaces are abrupt, with no interlayer. A stack has a gap if r²SCAN gives it over 0.3 eV at its one k-point. The others are averaged in, and the barriers are unsound if they are the majority. The optical permittivity is from r²SCAN in VASP.", "check_against_measurements": {"summary": "Barriers for holes were compared with 18 photoemission values from three groups, mostly of simple oxides on GaN. A change of insulator within one group's values was 0.63 eV off, against 1.03 eV for predicting no change, but among the metal oxides alone it was hardly better than predicting no change. Barriers for electrons failed the same check (1.6 eV off, no better than no change), and oxynitrides, the interface's own dipole and the other properties are unchecked.", "properties": {"barrier for holes": {"bar": "missed, with an error in a change of 0.63 eV, where 0.5 was allowed and predicting no change gives 1.03", "least_change_taken_as_resolved": "0.65 eV"}}, "failed": {"barrier for electrons": "an error in a change of 1.63 eV, against a bar of 0.50 and 1.60 for predicting no change"}}, "caveats": ["The hybrid's gaps of these glasses can miss those of real films by about 2 eV either way. Silica's is 9.9 eV against a measured 8.9 (Afanas'ev and Stesmans, 2000), and MgO's barriers on GaN are 2.3 eV for holes and 0.1 for electrons, against a measured 1.2 and 2.8 (Supardan and colleagues, 2019)."], "caution": "Some of these results are doubtful; see the notes after them.", "against_photoemission": "This very pair wasn't compared. In the check's ZrO₂ on GaN, the insulator's conduction edge over the channel's valence edge is 0.32 eV below one group's measured value, and the barrier for holes is 0.75 eV above one group's measured value. This design may miss by another amount.", "percent_of_stacks_with_a_gap": 100.0, "channel_gap_ev": 3.154, "values": {"electron_barrier_ev": 2.077, "hole_barrier_ev": 1.496, "insulator_gap_ev": 6.727, "density_g_cm3": 3.829, "optical_permittivity": 3.316}, "standard_errors_of_sampling": {"electron_barrier_ev": 0.088, "hole_barrier_ev": 0.08, "insulator_gap_ev": 0.061, "density_g_cm3": 0.043, "optical_permittivity": 0.032}, "definitions": "The barrier for holes is the channel's valence edge less the insulator's, and that for electrons is the insulator's conduction edge less the channel's. By our own rule, the glass's valence edge passes over one filled level for every 20 anions, which in oxides usually puts it 0.2 to 0.7 eV under the highest, and with nitrogen can put it further. Its conduction edge passes over up to as many empty levels that are spread over fewer than ten atoms.", "notes_on_the_results": {"known_limit": "Against 12 measured cases on GaN and SiC, ten of this method's conduction edges were within about 0.8 eV, as often high as low. MgO's was about 3 eV too low, and that of an oxide of Al and Ti 1.5 eV too high. So a change in the barrier for electrons between insulators was no better than predicting none. "}, "run_times": ["r²SCAN and HSE06 on the channel's crystal in our DFT code (4 atoms): 11 s on 16 vCPUs (Intel Xeon).", "melt, quench and vibrations of the glass with PET-MAD, 6 runs (105 atoms): 1,181 to 1,304 s each on 4 vCPUs (Intel Xeon).", "r²SCAN relaxation of the glass in our DFT code, 6 runs (105 atoms): 92 to 478 s each on 16 vCPUs (AMD EPYC, Intel Xeon).", "levels of the glass in our DFT code, once with HSE06 and twice with dielectric-dependent PBE0, 6 runs (105 atoms): 206 to 408 s each on 16 vCPUs (AMD EPYC, Intel Xeon).", "melt and quench of the insulator on the channel with PET-MAD, 10 runs (288 atoms): 1,072 to 1,802 s each on 16 vCPUs (AMD EPYC).", "r²SCAN relaxation of the stack in our DFT code, 10 runs (378 atoms): 328 to 845 s each on 16 vCPUs (AMD EPYC, Intel Xeon)."]}